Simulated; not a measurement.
{"formula": "MgMoO4", "space_group": "C2/m", "property": "relaxed structure and ground state", "method": {"name": "revPBE+D3", "program": "dft", "in_general": "The crystal is relaxed with density functional theory in a plane-wave PAW code, using revPBE+D3, with spin. That is revPBE, a GGA functional, with the D3(BJ) correction for dispersion forces. DFT starts from a learned potential's guess (PET-MAD or PET-OMat) where that lies near the starting structure, and from the starting structure too where the guess goes far. A few collinear magnetic orders are tried wherever a moment survives, and the relaxation keeps the starting symmetry unless such an order lowers it. All this is at 0 K, for perfectly ordered crystals, without zero-point energy, spin–orbit coupling or a Hubbard U."}, "caution": "Some of these results are doubtful; see the notes after them.", "structure": {"cell": {"a": 10.321, "b": 9.315, "c": 7.059, "beta": 106.88}, "sites": [["Mg", "4g", 0, 0.1789, 0], ["Mg", "4i", 0.201, 0, 0.3575], ["Mo", "4h", 0, 0.2504, 0.5], ["Mo", "4i", 0.2706, 0, 0.9054], ["O", "4i", 0.1403, 0, 0.0385], ["O", "4i", 0.2016, 0, 0.6458], ["O", "8j", 0.0423, 0.1527, 0.3042], ["O", "8j", 0.1341, 0.3437, 0.027], ["O", "8j", 0.142, 0.3556, 0.6098]], "relaxed_in": "revPBE+D3", "starting_structure": "a measured one from the Crystallography Open Database", "before_relaxation": {"space_group": "C2/m", "cell": {"a": 10.157, "b": 9.246, "c": 7.03, "beta": 105.9}, "sites": [["Mg", "4g", 0, 0.1766, 0], ["Mg", "4i", 0.1986, 0, 0.3593], ["Mo", "4h", 0, 0.2534, 0.5], ["Mo", "4i", 0.2712, 0, 0.9047], ["O", "4i", 0.1393, 0, 0.0383], ["O", "4i", 0.2003, 0, 0.6318], ["O", "8j", 0.0387, 0.1513, 0.3036], ["O", "8j", 0.1309, 0.3482, 0.0225], ["O", "8j", 0.1342, 0.3573, 0.6113]]}}, "values": {"volume_Å3_per_atom": 13.53, "density_g_per_cm3": 3.77, "formation_energy_eV_per_atom": -2.255, "band_gap_eV": 3.7, "least_direct_gap_eV": 3.73, "magnetic_order": "none"}, "measured": ["Measured at 293 K: a = 10.157 Å, b = 9.246 Å, c = 7.030 Å and β = 105.90° (Gemmi et al., Journal of Applied Crystallography, 2015; COD 2300504). The relaxed volume is 2.3% larger. In the measured cell, the relaxed fractional coordinates put every atom within 0.10 Å of its measured place."], "notes_on_the_results": {"notes": ["Relaxed MgMoO₄: space group C2/m, 24 atoms in the primitive cell, 13.53 Å³ per atom, 3.77 g/cm³", "Neighbours: Mg1 and Mg2 have 6 O at 2.03 to 2.17 Å [MgO₆ octahedron, angles 80 to 99°]. Mo1 and Mo2 have 4 O at 1.74 to 1.85 Å [MoO₄ tetrahedron, angles 105 to 120°]. O1 has 1 Mo at 1.85 Å and 3 Mg (1 at 2.15 and 2 at 2.17 Å). O2, O4 and O5 have 1 Mo at 1.74 to 1.76 Å and 1 Mg at 2.03 to 2.07 Å. O3 has 1 Mo at 1.81 Å and 2 Mg at 2.08 and 2.12 Å. The shortest Mg–Mg distance is 3.23 Å and Mg–Mo 3.46 Å.", "Formation energy: −2.255 eV per atom, from hcp Mg (space group P6_3/mmc), bcc Mo (space group Im-3m) and O₂ molecules.", "D3's coefficients for Mo aren't steady in this crystal. As its lengths go from 85% to 102%, their change moves D3's energy by 91 meV per atom, by the program s-dftd3. In our tests of HSE06+D3, crystals in which it moved by over 8 meV per atom typically came out 2% larger in volume than in r²SCAN+rVV10, and others 3% smaller. So this cell and its energy may be false.", "Magnetism: no moments survive from a start with parallel spins.", "Band gap (revPBE+D3): 3.70 eV, indirect, from the zone-boundary point k = (1, 0, 0) to Γ. The least direct gap is 3.73 eV, at Γ. Here k is in the reciprocal axes of the conventional cell."], "on_the_method": {"caveats": ["D3's coefficients for Mo aren't steady in this crystal. As its lengths go from 85% to 102%, their change moves D3's energy by 91 meV per atom, by the program s-dftd3. In our tests of HSE06+D3, crystals in which it moved by over 8 meV per atom typically came out 2% larger in volume than in r²SCAN+rVV10, and others 3% smaller. So this cell and its energy may be false.", "D3's coefficients change steeply with this crystal's size, which may have given it a false cell, energy, modulus or magnetic order."]}}, "run_times": {"this_calculation": ["revPBE+D3 single point, 2 runs (24 atoms): 14 s (36 k-points, spin-polarised) and 15 s (120 k-points) on 4 vCPUs (AMD EPYC).", "revPBE+D3 relaxation (24 atoms, 36 k-points, 6 steps): 7 s on 16 vCPUs (AMD EPYC).", "revPBE+D3 single point with band energies (24 atoms, 36 k-points, bands at 76 k-points): 25 s on 16 vCPUs (Intel Xeon).", "revPBE+D3 single point with band energies, 3 runs (24 atoms, 36 k-points): from 10 s (bands at 17 k-points) to 12 s (bands at 20 k-points) on 4 vCPUs (AMD EPYC), summing to 33 s.", "s-dftd3, D3 dispersion energies at several volumes (24 atoms): 1 s on 4 vCPUs (AMD EPYC).", "Together these used 13 vCPU-minutes."]}}